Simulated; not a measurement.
{"formula": "CaVF4", "space_group": "C2/c", "property": "relaxed structure and formation energy", "method": {"name": "r²SCAN+U (U = 1 eV on V)", "program": "dft", "known_error": "On oxides and halides with a U in our tests, it missed measured formation enthalpies by 0.03 eV per atom and volumes by 1% on average. Its competing phases and elements may have used any of our builds. Put on one zero, their energies agreed within 0.13 meV per atom in nine of ten, but about one magnetic run in fifty ended in another state."}, "notes": ["A learned potential took the relaxation's first steps, and DFT finished it. No distortion of lower symmetry was looked for, except any that an order of spins or orbitals brings, so the crystal may be unstable against one.", "The hull is built from a list of measured and predicted phases of these elements, in the same method. Most of those were relaxed by a learned potential and then loosely by DFT, which in a few left the potential's cell as it was.", "The energies of the metals with a U, and of O₂, F₂ and Cl₂, each have a shift that is fitted to measured formation enthalpies.", "In our tests on fluorides of Cr and Co, the method favoured the metal's higher valence by about 0.2 eV per metal atom, which bears on the energy above the hull.", "A label such as F1 counts that element's sites, in the structure's order.", "The formation energy is relative to fcc Ca, V's fitted energy and F₂'s fitted energy.", "The relaxed crystal is itself among the listed phases, one from the Materials Project.", "In our tests on five chlorides and bromides, the gap in r²SCAN with a U was up to 1.5 eV too narrow. We have tested no fluoride, whose gap may be several eV too narrow.", "r²SCAN+U can choose the wrong magnetic order, or give one to a crystal that really has none."], "caution": "Some of these results are doubtful; see the notes after them.", "values": {"formation_energy_eV_per_atom": -3.558, "energy_above_hull_meV_per_atom": 70, "band_gap_eV": 2.48, "gap_is_direct": false, "least_direct_gap_eV": 2.5, "density_g_per_cm3": 3.63, "volume_Å3_per_atom": 12.74, "magnetic_order": "ferromagnetic", "kind_of_order_is_decided_in_this_method": false, "net_moment_μB_per_formula_unit": 3.0, "dimensions_of_bonding": 3, "is_polar": false, "nearest_neighbours_Å": {"V–F": 2.0, "Ca–F": 2.24}, "neighbours": {"Ca": "8 F at 2.24 to 2.48 Å", "V": "6 F (2 at 2.00, 2 at 2.16 and 2 at 2.26 Å) [2 more F at 2.90 Å]", "F1": "1 V at 2.00 Å and 2 Ca at 2.24 and 2.32 Å", "F2": "2 V at 2.16 and 2.26 Å and 2 Ca at 2.40 and 2.48 Å"}, "shortest_distances_of_other_pairs_Å": {"Ca–V": 3.66, "Ca–Ca": 3.75, "V–V": 3.78}, "lowest_mixture_of_other_formulas": [{"formula": "CaF2", "space_group": "Fm-3m", "share_of_atoms": 0.5, "formation_energy_eV_per_atom": -4.259, "structure_is_from": "the Materials Project"}, {"formula": "VF2", "space_group": "P4_2/mnm", "share_of_atoms": 0.5, "formation_energy_eV_per_atom": -2.998, "structure_is_from": "the Materials Project"}], "energy_above_that_mixture_meV_per_atom": 70}, "structure": {"cell": {"a": 11.661, "b": 5.317, "c": 5.365, "beta": 113.18}, "sites": [["Ca", "4e", 0, 0.2459, 0.25], ["V", "4c", 0.25, 0.25, 0], ["F", "8f", 0.1093, 0.4477, 0.0289], ["F", "8f", 0.1443, 0.0331, 0.6425]], "relaxed_in": "r²SCAN+U (U = 1 eV on V)", "before_relaxation": {"source": "a calculated one from the Alexandria database", "space_group": "C2/c", "cell": {"a": 11.838, "b": 5.408, "c": 5.455, "beta": 113.46}, "sites": [["Ca", "4e", 0, 0.2486, 0.25], ["V", "4c", 0.25, 0.25, 0], ["F", "8f", 0.1112, 0.4518, 0.0361], ["F", "8f", 0.1422, 0.0314, 0.6421]]}}, "notes_on_the_results": {"notes": ["Through its 8 F, Ca shares edges with 4 Ca and 4 V, and corners with 4 V. Through its 6 F, V shares edges with 4 Ca, and corners with 4 Ca and 4 V (V–F–V 117°).", "Another structure of this formula, one built by analogy with a form of CaCrF₄, in space group I4/mcm, lies 21 meV per atom above the crystal.", "The magnetic order is undecided, since the lowest states are too close to rank with confidence.", "The gap depends on the order: in r²SCAN+U and on the same k-points, another state, with opposed spins and no net moment, has a gap that is 0.17 eV wider.", "Occupations of the d shells' natural orbitals, out of 1 for each spin, with U = 1 eV on V: V, majority 1.00 × 2, 0.99, 0.12, 0.08 and minority 0.11, 0.07, 0.04, 0.03, 0.02.", "The band gap is indirect, from the zone-boundary point k = (1, 0, 0) to Γ. Both edges of the gap belong to the majority spin. The least direct gap within one spin lies at Γ. Here k is in the reciprocal axes of the conventional cell."]}, "run_times": {"relaxation_and_ground_state": ["The learned potential PET-OMat, first guess at the structure, which DFT may not use (12 atoms): 8 s on 4 vCPUs (Intel Xeon).", "r²SCAN+U single point, 11 runs: from 6 s (12 atoms, 48 k-points, light settings) to 28 s (12 atoms, 64 k-points, spin-polarised, light settings) on 4 vCPUs, summing to 2.4 min.", "r²SCAN+U single point, 7 runs (spin-polarised): from 7 s (24 atoms, 24 k-points, light settings) to 55 s (48 atoms, 64 k-points) on 16 vCPUs (AMD EPYC), summing to 1.9 min.", "r²SCAN+U relaxation (12 atoms, 60 k-points, spin-polarised, 6 steps): 11 s on 16 vCPUs (AMD EPYC).", "r²SCAN+U single point with band energies, 2 runs (12 atoms, 256 k-points, spin-polarised): 14 s (bands at 10 k-points) and 21 s (bands at 130 k-points) on 16 vCPUs (AMD EPYC).", "Together these used 53 vCPU-minutes."]}}